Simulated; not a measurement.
{"formula": "Tl3CaIn3I8", "space_group": "R-3m", "property": "electric field gradients and quadrupole couplings", "method": {"name": "r²SCAN+rVV10", "program": "dft", "known_error": "In our tests on 74 crystals, 83 quadrupole couplings of various elements lay typically 10% from the measured ones, and within 25% four times in five, though small ones can be far off."}, "notes": ["The gradients are for atoms at rest. Vzz is the tensor's principal value of largest size. A coupling is the size of eQVzz/h, for the isotope's tabulated quadrupole moment Q (Stone, IAEA, INDC(NDS)-0833, 2021). A site's number counts its element's sites in the structure's order.", "Spin–orbit coupling is left out, which can move the gradients at and beside Tl, In and I. In our tests it moved some heavy elements' by next to nothing, and Bi's in Bi₂Se₃ by over half.", "We haven't compared a gradient at Tl with measurement, so the known error doesn't cover it.", "The remaining notes are on the crystal's structure and ground state.", "Without spin–orbit coupling, the gap in r²SCAN+rVV10 of a halide of Tl or Pb is typically about 10% too narrow.", "With spin–orbit coupling a gap in r²SCAN+rVV10 is usually too narrow, so it needn't be nearer the real one than the gap without."], "values": {"sites": {"Tl": {"Vzz_1e21_V_per_m2": 3.51, "asymmetry": 0.43}, "Ca": {"Vzz_1e21_V_per_m2": 0.064, "asymmetry": 0.0, "isotope": "43Ca", "quadrupole_coupling_size_MHz": 0.063, "highest_NQR_line_MHz": 0.014}, "In": {"Vzz_1e21_V_per_m2": 1.31, "asymmetry": 0.45, "isotope": "115In", "quadrupole_coupling_size_MHz": 24.5, "highest_NQR_line_MHz": 4.01}, "I1": {"Vzz_1e21_V_per_m2": 0.106, "asymmetry": 0.0, "Vzz_axis": "along c", "isotope": "127I", "quadrupole_coupling_size_MHz": 1.76, "highest_NQR_line_MHz": 0.528}, "I2": {"Vzz_1e21_V_per_m2": -4.7, "asymmetry": 0.04, "Vzz_axis": "towards a neighbouring Ca", "isotope": "127I", "quadrupole_coupling_size_MHz": 78.2, "highest_NQR_line_MHz": 23.5}}}, "structure": {"cell": {"a": 9.729, "c": 23.892}, "sites": [["Tl", "9d", 0.5, 0, 0.5], ["Ca", "3a", 0, 0, 0], ["In", "9e", 0.5, 0, 0], ["I", "6c", 0, 0, 0.251], ["I", "18h", 0.1536, 0.8464, 0.0758]], "relaxed_in": "r²SCAN+rVV10", "starting_structure": "a calculated one from the Alexandria database"}, "ground_state": {"method": "r²SCAN+rVV10", "program": "dft", "energy_above_hull_meV_per_atom": 49, "magnetic_order": "none"}, "notes_on_the_results": {"notes": ["By Löwdin's projections, I1's p orbital along the axis of Vzz holds 1.73 electrons, and the two across it 1.73 each on average; I2's p orbital along the axis of Vzz holds 1.83 electrons, and the two across it 1.73 each on average. These counts move charge from anions to cations, so they compare only between sites with like neighbours, and to about 0.03 electron. In our tests an imbalance of under 0.2 electron followed the gradient poorly."]}, "run_times": {"this_property": ["r²SCAN+rVV10 single point with electric field gradients (15 atoms, 4×4×4 k-mesh): 59 s on 4 vCPUs (Intel Xeon).", "r²SCAN+rVV10 single point (15 atoms, 4×4×4 k-mesh): 70 s on 4 vCPUs (Intel Xeon).", "Together these used 8.6 vCPU-minutes."]}}